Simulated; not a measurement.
{"formula": "LiGeN", "space_group": "P6_3mc", "property": "effective masses", "method": {"name": "r²SCAN+rVV10 without spin–orbit coupling or phonons, as the bare bands' conductivity masses, averaged over each edge's carriers at 300 K", "program": "The DFT code and BoltzTraP2 26.3.1", "known_error": "In our tests against HSE06 with spin–orbit coupling, r²SCAN's mean masses were 8% off for the electrons of 12 semiconductors and 13% off for the holes of nine, which were mostly too light."}, "notes": ["A carrier's mass is the harmonic mean over directions.", "The distance to the next band is the least at one k-point, among the states within 0.1 eV of the edge.", "Coordinates of k are in the reciprocal axes of the conventional cell.", "The remaining notes are on the crystal's structure and ground state.", "The gap in r²SCAN+rVV10 is typically 20 to 30% too narrow, by our tests."], "caution": "Some of these results are doubtful; see the notes after them.", "structure": {"cell": {"a": 2.98, "c": 9.299}, "sites": [["Li", "2b", "1/3", "2/3", 0], ["Ge", "2a", 0, 0, 0.2456], ["N", "2b", "1/3", "2/3", 0.6412]], "relaxed_in": "r²SCAN+rVV10", "starting_structure": "a calculated one from the Materials Project"}, "values": {"electron_mass_mₑ": 0.52, "electron_masses_by_direction_mₑ": {"in the ab plane": 0.46, "along c": 0.73}, "electron_density_of_states_mass_mₑ": 1.1, "effective_density_of_conduction_states_at_300_K_per_cm3": 2.9e+19, "conduction_bottom_at": "M", "distance_to_the_next_conduction_band_eV": 0.56, "hole_mass_mₑ": 0.92, "hole_masses_by_direction_mₑ": {"in the ab plane": 2.7, "along c": 0.4}, "hole_density_of_states_mass_mₑ": 6.3, "effective_density_of_valence_states_at_300_K_per_cm3": 4e+20, "valence_top_at": "near k = (0.15, 0.15, 0)", "distance_to_the_next_valence_band_eV": 1.33}, "ground_state": {"method": "r²SCAN+rVV10", "program": "dft", "energy_above_hull_meV_per_atom": 99, "magnetic_order": "none"}, "notes_on_the_results": {"notes": ["HSE06 puts the valence top at K, so the holes' masses may differ from these."]}, "run_times": {"this_property": ["r²SCAN+rVV10 single point with band energies, 6 runs (6 atoms, 192 k-points): from 6 s (bands at 1 k-point) to 21 s (bands at 320 k-points) on 4 vCPUs (Intel Xeon), summing to 94 s.", "BoltzTraP2, band interpolation and Boltzmann transport (6 atoms, 3 bands, 564 irreducible k-points): 13 s on 4 vCPUs (AMD EPYC).", "Together these used 7.1 vCPU-minutes."]}}